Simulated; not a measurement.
{"film": "TiN", "face": "TiN(100)", "precursor": "TiCpCl3", "co_reactants": ["(CH3)3CNH2"], "abbreviations": {"CpH": "cyclopentadiene, C5H6", "Cp": "cyclopentadienyl, C5H5"}, "about": "A calculated cycle of thermal atomic layer deposition (ALD), in growth on one face of the film itself, so it says nothing of nucleation on another material. Its values are calculated, and use a measurement only where they say so. The precursor and the process may never have been tried, and volatility wasn't calculated. * marks an adsorbed species, (g) a gas and (s) a solid. Formulas show which atoms are joined, and no multiple bonds.", "caveat": "In rev-vdW-DF2's tests of this slab with Cl, CO and an adatom, a finer k-mesh than the energies' moved an energy of adsorption by up to 0.03 eV (1.4%), a wider cell (where the site was the same) by 0.010 eV (0.5%), and more held layers by 0.12 eV (6.2%), where the percentages are of those energies' mean size. Its low work function can bring the program's warning of density in the vacuum, but 7.5 Å more vacuum moved the energies of NH₃, NH₂ and Br by under 0.001 eV (0.1% of their binding). Vibrations are taken on a rigid slab, so by the reduced mass the stretch of a bond to one of its N, other than H's, can be a quarter or more too low.", "series": ["Thermal ALD on TiN(100) with (CH3)3CNH2, in which the metal's precursor changes", "Thermal ALD on TiN(100) from TiCpCl3, in which the co-reactant changes", "Thermal ALD from TiCpCl3 and (CH3)3CNH2, in which the film or its face changes"], "conditions": "TiCpCl3 at 10 Pa for 2 s, then (CH3)3CNH2 at 100 Pa for 10 s, each followed by 5 s in vacuum.", "method": {"slab": "The slab was cut from the crystal at rev-vdW-DF2's lattice (a = 4.230 Å), and is 6.4 Å thick, with its lowest 50% of atoms held and N and Ti outermost. In rev-vdW-DF2 it had the lowest surface energy of 6 endings with the film's own formula, of 6 low-index faces that aren't polar, each in its smallest cell.", "dft": "Plane-wave PAW DFT in our DFT code. Each adsorbed fragment and each step was calculated alone on a slab about 11 to 14 Å wide. Learned potentials proposed poses and paths, and rev-vdW-DF2 gave the structures and the adsorbates' harmonic vibrations. r²SCAN+rVV10, optB88-vdW and RPBE are single points on those. optB88-vdW is close kin to rev-vdW-DF2, so their agreement shows little. RPBE has no dispersion, and can leave a molecule unbound on those structures, which acts as a false barrier to its landing, so its kinetics means little for bulky precursors.", "network": "The steps were listed by rule: the loss of each ligand, the scissions of small fragments, chosen transfers of H and of ligands, and the ways to volatile products. A step outside that list may be faster. A metal complex or silane that any of our cycles doses is taken only in the pose in which it lands, even where a step makes it on the face. Some have a form that is lower by 0.2 to about 2 eV, so such a step can be far too slow. A larger ligand breaks down only by the one or two routes that a rough search with the learned potential PET-MAD found easiest, and takes H in one order. That choice matters: for one Ru precursor, adding other cycles' carbon fragments cut the growth 7 to 600 times, and the precursor's own deposition thousands of times. On a nitride the metal can also take one NH3, or a fragment of it, which may have fewer H as ligands leave. It keeps that while its other ligands leave in one assumed order. The metal and its N then join a nitride as at a kink, bare or with one adsorbed O, or in the further run with one halogen, and nitrides can grow in every run. No N bridges two adsorbed metal atoms, and the slab's own N can be bonded to, but leaves only by way of the solid. An amine or a hydrazine gives the metal N only by breaking on the face. For crowding, species with only N, H and the metal count as a co-reactant's, whichever reactant brought their N.", "rates": "Harmonic transition-state theory, on the adsorbates' own modes less a saddle's lowest, with those under 50 cm⁻¹ raised to that, and ideal gases with their full entropy. There's no tunnelling, and equivalent paths count once. Diffusion and a molecule's landing in its adsorbed state are assumed to have no barrier. An atom joins or leaves a solid, with no barrier, as a bare adatom. On a flat face a lone one usually lies well above the solid, so the last ligand may leave more easily at a real step or island. A metal atom can also do so with one of the face's O, as at a kink, and in a further run with one halogen. Either can give etching, which may or may not be real. Where DFT's layers of a compound film's own elements, or of Al or Zn, gather into islands, atoms also pass straight between those and the solids, which can speed etching as well as growth, though a step's values are a lone adatom's. Other atoms first have to leave theirs.", "simulation": "Our own mean-field rate equations, with 15 sites a nm² and nothing fitted to measurements, ran from the clean face for up to 100 cycles. Residues can go on building up for thousands, so even a growth that isn't marked as still changing may later fall, or stop. By-products never return, one with a metal, Si or B but no C or H leaves no faster than its vapour pressure in that functional allows (where it isn't also a reactant, and the calculated solids and 100 Pa of O2 can make it up; RPBE's is often many powers of ten above the others', and can give false etching), and the face keeps its structure. In a cycle, residues stay on top and block the face, and a solid that their chemical potentials favour is only noted. The precursor was also run by itself, on the steps that all its cycles on this face share, and once more with its metal's carbides, nitrides, oxides and phosphides free to grow and one atomic layer of the film within reach. Any carbon of its own can also become graphite, with no barrier, in a third such run, and in no other. In those three its own O, and its N except on a nitride, are crowded as its other fragments are. No other solid has a surface of its own, so the model can miss the growth of an oxide that ends a real window. The cycles ended sooner only where they repeated exactly, or were very slow to integrate. Any others are marked as still changing if their deposit varied by over 5% plus 0.005 atoms a nm² in the last 30, unless they swing. A swing's mean can depend on the time steps. The metal and each calculated compound of the film's two elements can grow, with no barrier to nucleation or to mixing, though a bare metal atom reaches a compound only through its pure solid, and one atomic layer of the earlier film can react in each cycle, or in the whole of a reactant's run by itself. Many windows rest on that depth. Bare foreign adatoms that are under 1e-20 a site name no solid, unless the face also holds islands of them, or bare carbon chains.", "crowding": "A fragment's binding weakens as in DFT's layers of it, or of one with the same two or more atoms other than H, and steeply beyond the densest, which a small cell can make too sharp for a large ligand. Any other, and NH3, is raised by the layer's spreading pressure times its van der Waals footprint, and if it's volatile by at most its binding. Any attraction in DFT's layers is left out, unless single atoms gather into islands. A gas with a calculated vapour pressure counts as volatile above 1e-4 Pa, a sharp switch that can itself start or stop the growth. Only this cycle's own layers lend their curves, so another cycle on this face may crowd the same fragment differently. A molecule that may lie on top of the layer takes almost no room, so one that evaporates slowly can pile up past a layer. A metal complex's saddle is raised as its reactants are, and any other by the mean of its two sides. There are no hydrogen bonds between unlike species, so NH3 and H2O are hindered too much. In 5678 of our rev-vdW-DF2 calculations of a fragment or a saddle in a layer of another, made after this rule was chosen, the mean rise was 0.52 eV, and 0.80 eV by this rule, whose mean error was 0.50 eV (77% of the rises' mean size). 40% of those layers were of O, CO, Cl or F, and 75% on pure metals. A full layer can jam, since a step's products need their whole size in it, which can give a false lack of growth. Growth can be very sensitive to those sizes: making one residue 7% smaller cut one cycle's a hundredfold, and giving fragments that differ only in H their own sizes, in place of one, moved some onsets by over 200 K, in several functionals alike. The model also assumes that H crowds only H, that bare metal atoms crowd only each other, that a co-reactant's own O, N, halogen, Si, B, Al or Zn species crowd only each other (but for O beside a halide or oxide precursor), and that all the rest crowd each other. In DFT's layers those groups do crowd each other. The assumption stands in for a real layer's defects and for reactions on top of it, so the groups' amounts can add up to more than a real face holds. One further run has a single group. Where a layer was calculated in two cells, and its lone fragment binds more strongly in the wider one than in the narrower, that gain is left out, as is any smaller repulsion."}, "checks_against_measurements": ["This model missed our pass mark against published processes (70% of each outcome right, and temperatures within 50 K, better than guessing their median and 75% in order). So did an earlier version, whose cases guided its changes. It ran at its own doses, on flat faces, and is fitted to no case, but wasn't built blind to any. Growth counted, self-limited or not, at any temperature that the paper tried, unless one foreign solid stayed favoured. The figures are rev-vdW-DF2's. Its new cases are too few for a pass. Of 6 processes that grew the metal, it grew it in 3, but all of those are just old cases with one more dose. In 6 that grew an oxide or a nitride, it grew no metal, but nothing else either. For 7 precursors, its temperatures of decomposition were a mean 219 K from the published ones (42% of the absolute temperature; +162 K with its sign), or 120 K (23%; +40 K) if their carbon can become graphite, against 85 K for guessing their median. Many of the published ones are only upper bounds, and one is disputed. On the old cases, which are no test of the changes, it grew the metal in 19 of the 24 that did (RPBE in 4, and rev-vdW-DF2 in 2 if every adsorbate crowds every other), and wrongly in 3 of the 11 that didn't. It was off by 78 K (16%; +58 K) in 18 lowest reported temperatures of growth, against 47 K for guessing, and by 267 K (50%; +255 K) in 8 of decomposition, or 126 K (24%; +37 K) with graphite, against 86 K. Temperatures outside 50 to 650 °C count as those ends, and without graphite 9 of the 15 precursors didn't decompose below 650 °C. Most of the processes that grew the metal burn the ligands of Ru, Rh or Ir, and none confirms the model's growth from a chloride, or of a silicide or an aluminide.", "The model also missed our pass mark on published processes for Co, Cu, Ni, Pt, W and four nitrides, with no silicide or aluminide among them. They were listed beforehand, but the model was then changed after runs on closely related cycles, and a few weren't calculated. In rev-vdW-DF2 it grew the metal in 13 of 15 that did (7 if every adsorbate crowds every other, and 4 in RPBE), though two of those were only a Cu precursor's own decomposition. The count stayed at 13 until more of nitrogen's steps were added, which made it 14, but that came after these results had been seen, so the gain is no test. It grew the metal in just 2 of 12 more that had been set aside as poorer tests. It grew a conducting nitride in 2 of 10 that did, and only from 450 °C. Of 28 that gave an oxide, another nitride or nothing, it wrongly grew the conductor in 11 (4 with that crowding), and nothing in 14. With O₂ or O₃ as the only co-reactant, all 12 processes of Co, Cu, Ni and W really gave oxides, but it gave the metal in 7. It was off by a mean 122 K (23% of the absolute temperature; +89 K with its sign) in 11 lowest reported temperatures of growth, most of all on the nitrides, against 79 K for guessing their median. In 11 temperatures of decomposition, many only bounds and none on Cu or Ni, it was off by 264 K (51%; +264 K), or 135 K (26%; +84 K) with graphite, against 66 K. Those figures count as 650 °C the 2 that didn't grow below that, and the 7 that didn't decompose (1 with graphite).", "Against the tabulated enthalpies of 26 whole reactions of 12 precursors (halides, carbonyls and RuO₄), for each molecule of precursor, the mean absolute error was 1.57 eV (47% of the mean size) in rev-vdW-DF2, 1.59 (47%) in r²SCAN+rVV10, 1.94 (57%) in optB88-vdW and 1.76 (52%) in RPBE. Every one was too far uphill in every method, so the methods' spread doesn't show this error. VASP repeated three of them in all but RPBE, and was a further 0.05 to 0.36 eV uphill (2% to 13% of the error). In rev-vdW-DF2, 93 differences between them of over 0.3 eV (5.1 on average) were 15% off, and 95% had the right sign. So rev-vdW-DF2 missed our pass mark (0.5 eV and 15%). For 3 that burn two precursors' ligands, the mean absolute error was 5.53 eV (8.9% of the mean size) in rev-vdW-DF2, 4.46 (7.1%) in r²SCAN+rVV10, 5.67 (9.1%) in optB88-vdW and 4.88 (7.8%) in RPBE. So rev-vdW-DF2 missed our pass mark (the same).", "Against 15 barriers of small molecules on Ru, Rh, Ir and NiAl, derived from measurements (three are those of functionals that match molecular beams, one of them RPBE), the mean absolute error was 0.41 eV (46% of the mean size) in rev-vdW-DF2, 0.50 (55%) in r²SCAN+rVV10, 0.35 (39%) in optB88-vdW and 0.16 (18%) in RPBE. On average rev-vdW-DF2 put the 7 from the gas 0.56 eV (77%) too low, the 5 splittings on the surface 0.29 eV (31%) too low and the 3 recombinations 0.28 eV (22%) too high. In rev-vdW-DF2, 29 differences between them of over 0.2 eV (0.87 on average) were 58% off, and 86% had the right sign. So rev-vdW-DF2 missed our pass mark (0.2 eV and 25%, with differences under 50% off and 85% right in sign). RPBE met it. Trends between faces are barely tested. No measured case had a halogen, a precursor or a large ligand, or was on Mo or a silicide.", "Against 9 binding energies of H, O and small molecules on Ru, Rh and Ir, derived from measurements, the mean absolute error was 0.33 eV (29% of the mean size) in rev-vdW-DF2, 0.49 (43%) in r²SCAN+rVV10, 0.33 (29%) in optB88-vdW and 0.29 (25%) in RPBE. In rev-vdW-DF2, all of them were too strong. RPBE's error is mostly that of NH₃ and two alkanes, which it binds too weakly or not at all. In rev-vdW-DF2, 7 differences between them of over 0.2 eV (0.61 on average) were 25% off, and 100% had the right sign. So rev-vdW-DF2 missed our pass mark (0.2 eV and 25%, with differences under 50% off and 85% right in sign). Trends between faces are barely tested. No measured case had a halogen, a precursor or a large ligand, or was on Mo or a compound."], "this_network": {"fragments": 126, "steps": {"with a saddle": 193, "with no saddle on their lowest proposed path": 6, "with an estimated top": 14, "dropped, since a fragment of theirs falls apart by itself": 5, "left out for want of a value": 8}, "layers": 15, "left_out_such_as": ["Ti(HCl)CpN* → TiCpN* + HCl*", "Ti(NH2)CpCl3* + H* → Ti(NH2)CpCl2* + HCl*", "TiCp(NH)Cl3* → Ti(HCl)CpNCl2*", "TiCp(NH)Cl2* + H* → TiCp(NH)Cl* + HCl*", "Ti(NH2)CpCl* → Ti(HCl)Cp(NH)*", "Ti(NH2)CpCl* + H* → Ti(NH2)(Cp)* + HCl*"]}, "how_steps_are_given": "Each functional's list is the reaction energy and the barrier (electronic, in eV), and log10 of the rate constant per second at 200, 300 and 400 °C. All are for the bare face, and count from reactants that lie apart, so crowding changes them. A rate is the constant times each reactant's coverage, and a landing's is for one site at its dose's pressure. The bonds and the prefactor are rev-vdW-DF2's, and the prefactor goes with the electronic barrier at 300 °C. The lists of fastest steps rank only scissions, chosen transfers and desorption, and not additions or most other reverse steps, which may be faster.", "cycle": {"simulation": "rev-vdW-DF2's at 475 °C", "outcome": "self-limited growth, with solid C favoured", "its last cycle's balance for each Ti atom, to two figures, without traces but with side reactions, which an endless supply of gas can make huge": "2.8 TiCpCl3(g) + 48 (CH3)3CNH2(g) → 0.06 Ti2N(s) + 0.88 TiN(s) + 1.4 TiCl4(g) + 0.31 TiCl3(g) + 2.8 CpH(g) + 0.94 CH3C(CH2)CH3(g) + 47 CH3C(CH3)NH(g) + 21 H2(g) + 43 CH3(g) + 3.8 CH4(g) + 1.6 HCl(g)", "route": "One closed route along that cycle's net flows, for one unit of TiN. Others run beside it, so its net reaction needn't be the balance.", "net": {"reaction": "TiCpCl3(g) + 2 (CH3)3CNH2(g) → TiN(s) + CpH(g) + CH3C(CH2)CH3(g) + CH3C(CH3)NH(g) + CH3(g) + 3 HCl(g)", "electronic energy, and free energy at 200, 300 and 400 °C with each gas at 1 bar, in eV": {"rev-vdW-DF2": [5.56, 2.04, 1.44, 0.85], "r²SCAN+rVV10": [5.83, 2.31, 1.71, 1.12], "optB88-vdW": [5.55, 2.03, 1.43, 0.84], "RPBE": [5.05, 1.53, 0.93, 0.34]}, "agreement": "The functionals agree on the sign at 300 °C, where they differ by up to 0.78 eV, or 57% of its mean size."}, "doses": [{"dose": "TiCpCl3", "sum": "TiCpCl3(g) → 1/2 Ti(cyclo[CCHCHCHCH])Cl3* + 1/2 TiCpCl2* + 1/2 HCl(g)", "steps": [{"step": "TiCpCl3(g) → TiCpCl3*", "rev-vdW-DF2": [-1.91, 0.0, 3.7, 3.7, 3.7], "r²SCAN+rVV10": [-2.55, 0.0, 3.7, 3.7, 3.7], "optB88-vdW": [-2.16, 0.0, 3.7, 3.7, 3.7], "RPBE": [-0.79, 0.0, 3.7, 3.7, 3.7]}, {"step": "TiCpCl3* → TiCpCl2* + Cl*", "times": "1/2", "note": "Its top is the highest of several saddles.", "rev-vdW-DF2": [-0.96, 0.02, 10.7, 10.8, 10.8], "r²SCAN+rVV10": [-0.8, 0.26, 8.2, 8.7, 9.0], "optB88-vdW": [-0.9, 0.06, 10.3, 10.4, 10.5], "RPBE": [-0.31, 0.82, 2.2, 3.7, 4.8], "bonds_at_the_saddle": "Ti–Cl 3.81 Å", "log10_prefactor": 10.9}, {"step": "TiCpCl3* → Ti(cyclo[CCHCHCHCH])Cl3* + H*", "times": "1/2", "note": "Its top is the highest of several saddles.", "rev-vdW-DF2": [-0.44, 0.46, 6.8, 7.4, 7.9], "r²SCAN+rVV10": [-0.46, 0.68, 4.4, 5.4, 6.2], "optB88-vdW": [-0.5, 0.59, 5.4, 6.2, 6.9], "RPBE": [0.69, 1.51, -4.4, -1.8, 0.0], "bonds_at_the_saddle": "C–H 1.60 Å", "log10_prefactor": 11.4}, {"step": "Cl* + H* → HCl(g)", "times": "1/2", "note": "No minimum was found for HCl*, whose pieces stand for it.", "rev-vdW-DF2": [1.44, 1.44, -0.1, 2.5, 4.3], "r²SCAN+rVV10": [1.84, 1.84, -4.4, -1.0, 1.3], "optB88-vdW": [1.62, 1.62, -2.1, 0.9, 3.0], "RPBE": [1.11, 1.11, 3.4, 5.4, 6.8], "log10_prefactor": 15.2}]}, {"dose": "(CH3)3CNH2", "sum": "1/2 Ti(cyclo[CCHCHCHCH])Cl3* + 1/2 TiCpCl2* + 2 (CH3)3CNH2(g) → TiN(s) + CpH(g) + CH3C(CH2)CH3(g) + CH3C(CH3)NH(g) + CH3(g) + 5/2 HCl(g)", "steps": [{"step": "(CH3)3CNH2(g) → (CH3)3CNH2*", "times": "2", "rev-vdW-DF2": [-1.07, 0.0, 5.0, 4.9, 4.9], "r²SCAN+rVV10": [-1.21, 0.0, 5.0, 4.9, 4.9], "optB88-vdW": [-1.19, 0.0, 5.0, 4.9, 4.9], "RPBE": [-0.1, 0.0, 1.0, 1.1, 1.2]}, {"step": "(CH3)3CNH2* → CH3C(CH2)(CH3)NH2* + H*", "rev-vdW-DF2": [0.9, 1.36, -1.2, 1.1, 2.7], "r²SCAN+rVV10": [0.66, 1.35, -1.1, 1.2, 2.8], "optB88-vdW": [0.79, 1.42, -1.9, 0.5, 2.2], "RPBE": [1.0, 1.6, -3.7, -1.0, 0.9], "bonds_at_the_saddle": "C–H 1.58 Å", "log10_prefactor": 13.0}, {"step": "CH3C(CH2)(CH3)NH2* → CH3C(CH2)CH3* + NH2*", "rev-vdW-DF2": [0.14, 0.86, 5.6, 7.1, 8.2], "r²SCAN+rVV10": [0.15, 0.94, 4.8, 6.5, 7.7], "optB88-vdW": [0.06, 0.81, 6.1, 7.6, 8.6], "RPBE": [0.04, 0.77, 6.6, 8.0, 8.9], "bonds_at_the_saddle": "C–N 2.24 Å", "log10_prefactor": 14.7}, {"step": "(CH3)3CNH2* → (CH3)3CNH* + H*", "rev-vdW-DF2": [0.73, 1.05, 2.9, 4.6, 5.8], "r²SCAN+rVV10": [0.51, 1.03, 3.1, 4.8, 5.9], "optB88-vdW": [0.6, 1.09, 2.6, 4.3, 5.5], "RPBE": [0.65, 1.14, 2.0, 3.8, 5.1], "bonds_at_the_saddle": "N–H 1.52 Å", "log10_prefactor": 13.9}, {"step": "(CH3)3CNH* → CH3C(CH3)NH* + CH3*", "rev-vdW-DF2": [0.7, 1.54, -2.8, 0.0, 2.0], "r²SCAN+rVV10": [0.71, 1.6, -3.5, -0.5, 1.5], "optB88-vdW": [0.67, 1.53, -2.7, 0.1, 2.0], "RPBE": [0.56, 1.64, -3.9, -0.9, 1.2], "bonds_at_the_saddle": "C–C 2.29 Å", "log10_prefactor": 13.5}, {"step": "CH3C(CH2)CH3* → CH3C(CH2)CH3(g)", "rev-vdW-DF2": [0.64, 0.64, 10.1, 11.1, 11.8], "r²SCAN+rVV10": [0.79, 0.79, 8.6, 9.9, 10.7], "optB88-vdW": [0.76, 0.76, 8.9, 10.1, 11.0], "RPBE": [-0.29, 0.0, 13.0, 13.1, 13.1], "log10_prefactor": 16.8}, {"step": "CH3C(CH3)NH* → CH3C(CH3)NH(g)", "rev-vdW-DF2": [1.04, 1.04, 6.6, 8.3, 9.5], "r²SCAN+rVV10": [1.15, 1.15, 5.4, 7.3, 8.7], "optB88-vdW": [1.13, 1.13, 5.6, 7.5, 8.8], "RPBE": [0.27, 0.27, 13.0, 13.1, 13.1], "log10_prefactor": 17.5}, {"step": "CH3* → CH3(g)", "rev-vdW-DF2": [1.82, 1.82, -2.9, 0.2, 2.4], "r²SCAN+rVV10": [1.85, 1.85, -3.3, -0.1, 2.2], "optB88-vdW": [1.88, 1.88, -3.5, -0.2, 2.0], "RPBE": [1.46, 1.46, 0.9, 3.4, 5.2], "log10_prefactor": 16.3}, {"step": "TiCpCl2* → TiCpCl* + Cl*", "rev-vdW-DF2": [0.6, 0.83, 4.1, 5.7, 6.7], "r²SCAN+rVV10": [0.49, 0.68, 5.7, 6.9, 7.8], "optB88-vdW": [0.56, 0.79, 4.6, 6.0, 7.0], "RPBE": [0.38, 0.71, 5.3, 6.7, 7.6], "bonds_at_the_saddle": "Ti–Cl 3.53 Å", "log10_prefactor": 12.9}, {"step": "TiCpCl* + NH2* → Ti(NH2)CpCl*", "rev-vdW-DF2": [-1.18, 0.09, 10.7, 10.9, 11.0], "r²SCAN+rVV10": [-1.11, 0.05, 11.1, 11.2, 11.3], "optB88-vdW": [-1.13, 0.1, 10.5, 10.8, 10.9], "RPBE": [-0.97, 0.24, 9.0, 9.5, 9.9], "bonds_at_the_saddle": "Ti–N 3.04 Å", "log10_prefactor": 11.7}, {"step": "Ti(NH2)CpCl* → TiCp(NH)Cl* + H*", "rev-vdW-DF2": [0.52, 1.02, 3.2, 4.8, 6.0], "r²SCAN+rVV10": [0.36, 1.06, 2.7, 4.5, 5.7], "optB88-vdW": [0.42, 1.09, 2.5, 4.3, 5.5], "RPBE": [0.42, 1.09, 2.5, 4.2, 5.5], "bonds_at_the_saddle": "N–H 1.39 Å", "log10_prefactor": 13.8}, {"step": "TiCp(NH)Cl* → TiCp(NH)* + Cl*", "rev-vdW-DF2": [0.87, 1.09, 1.7, 3.7, 5.1], "r²SCAN+rVV10": [0.72, 1.0, 2.7, 4.5, 5.8], "optB88-vdW": [0.83, 1.05, 2.1, 4.1, 5.4], "RPBE": [0.57, 0.98, 2.8, 4.7, 5.9], "bonds_at_the_saddle": "Ti–Cl 3.43 Å", "log10_prefactor": 13.3}, {"step": "TiCp(NH)* → TiCpN* + H*", "rev-vdW-DF2": [1.05, 1.05, 2.5, 4.2, 5.5], "r²SCAN+rVV10": [0.9, 1.14, 1.5, 3.4, 4.8], "optB88-vdW": [0.93, 1.07, 2.3, 4.1, 5.4], "RPBE": [0.98, 1.19, 1.0, 3.0, 4.4], "bonds_at_the_saddle": "N–H 1.43 Å", "log10_prefactor": 13.5}, {"step": "Ti(cyclo[CCHCHCHCH])Cl3* + H* → TiCpCl3*", "times": "1/2", "note": "Its top is the highest of several saddles.", "rev-vdW-DF2": [0.44, 0.9, 2.2, 3.9, 5.2], "r²SCAN+rVV10": [0.46, 1.15, -0.5, 1.7, 3.3], "optB88-vdW": [0.5, 1.09, 0.1, 2.2, 3.7], "RPBE": [-0.69, 0.82, 3.0, 4.6, 5.8], "bonds_at_the_saddle": "C–H 1.60 Å", "log10_prefactor": 11.8}, {"step": "TiCpCl3* → TiCpCl2* + Cl*", "times": "1/2", "values": "as above"}, {"step": "TiCpN* → TiN* + (Cp)*", "rev-vdW-DF2": [1.47, 1.58, -3.3, -0.4, 1.6], "r²SCAN+rVV10": [1.69, 1.73, -5.0, -1.8, 0.4], "optB88-vdW": [1.43, 1.55, -3.0, -0.2, 1.8], "RPBE": [1.84, 2.0, -7.8, -4.2, -1.6], "bonds_at_the_saddle": "Ti–C 3.13 Å", "log10_prefactor": 13.4}, {"step": "(Cp)* + H* → CpH*", "rev-vdW-DF2": [0.28, 0.88, 3.3, 5.0, 6.1], "r²SCAN+rVV10": [0.53, 1.11, 0.8, 2.9, 4.4], "optB88-vdW": [0.34, 1.01, 1.9, 3.8, 5.1], "RPBE": [0.14, 0.83, 3.8, 5.4, 6.5], "bonds_at_the_saddle": "C–H 1.39 Å", "log10_prefactor": 12.7}, {"step": "CpH* → CpH(g)", "rev-vdW-DF2": [0.69, 0.69, 9.7, 10.8, 11.5], "r²SCAN+rVV10": [0.83, 0.83, 8.1, 9.5, 10.4], "optB88-vdW": [0.8, 0.8, 8.5, 9.8, 10.7], "RPBE": [-0.31, 0.0, 13.0, 13.1, 13.1], "log10_prefactor": 16.8}, {"step": "TiN* → TiN(s), as at a kink, with no saddle by assumption", "reaction_energy_eV": {"rev-vdW-DF2": -4.02, "r²SCAN+rVV10": -4.18, "optB88-vdW": -3.94, "RPBE": -3.71}}, {"step": "Cl* + H* → HCl(g)", "times": "5/2", "values": "as above"}]}]}, "competing_reactions": {"fastest_steps_of_each_reactant_and_ligand": {"TiCpCl3*": [{"step": "TiCpCl3* + H* → TiCl3* + CpH*", "note": "Its top is the highest of several saddles.", "rev-vdW-DF2": [-0.16, 0.05, 11.6, 11.6, 11.7], "r²SCAN+rVV10": [0.2, 0.44, 7.4, 8.2, 8.8], "optB88-vdW": [-0.08, 0.16, 10.4, 10.7, 10.9], "RPBE": [0.54, 0.71, 4.6, 5.9, 6.8], "bonds_at_the_saddle": "Ti–C 2.43 Å, C–H 1.42 Å", "log10_prefactor": 12.1}, {"step": "TiCpCl3* → TiCpCl2* + Cl*", "values": "as above"}, {"step": "TiCpCl3* → Ti(cyclo[CCHCHCHCH])Cl3* + H*", "values": "as above"}, {"step": "TiCpCl3* → TiCpCl3(g)", "rev-vdW-DF2": [1.91, 1.91, -2.6, 0.8, 3.1], "r²SCAN+rVV10": [2.55, 2.55, -9.5, -4.9, -1.7], "optB88-vdW": [2.16, 2.16, -5.3, -1.4, 1.2], "RPBE": [0.79, 0.79, 9.3, 10.6, 11.5], "log10_prefactor": 17.6}], "(CH3)3CNH2*": [{"step": "(CH3)3CNH2* → (CH3)3CNH2(g)", "rev-vdW-DF2": [1.07, 1.07, 6.6, 8.4, 9.6], "r²SCAN+rVV10": [1.21, 1.21, 5.1, 7.2, 8.6], "optB88-vdW": [1.19, 1.19, 5.3, 7.3, 8.7], "RPBE": [0.1, 0.1, 13.0, 13.1, 13.1], "log10_prefactor": 17.8}, {"step": "(CH3)3CNH2* → (CH3)3CNH* + H*", "values": "as above"}, {"step": "(CH3)3CNH2* → CH3C(CH2)(CH3)NH2* + H*", "values": "as above"}], "(Cp)*": [{"step": "(Cp)* → cyclo[CCHCHCHCH]* + H*", "rev-vdW-DF2": [1.65, 2.11, -9.1, -5.4, -2.8], "r²SCAN+rVV10": [1.47, 2.15, -9.5, -5.7, -3.1], "optB88-vdW": [1.56, 2.19, -9.9, -6.1, -3.4], "RPBE": [1.68, 2.21, -10.1, -6.2, -3.5], "bonds_at_the_saddle": "C–H 1.62 Å", "log10_prefactor": 13.2}, {"step": "(Cp)* → CHCHCHCHCH*", "rev-vdW-DF2": [2.23, 2.43, -12.8, -8.4, -5.3], "r²SCAN+rVV10": [2.11, 2.42, -12.7, -8.3, -5.3], "optB88-vdW": [2.08, 2.4, -12.5, -8.2, -5.1], "RPBE": [2.05, 2.6, -14.6, -9.9, -6.6], "bonds_at_the_saddle": "C–C 2.18 Å", "log10_prefactor": 13.0}]}, "the_precursor_alone": {"about": "One dose and purge of the precursor on the clean face at 400 °C, in rev-vdW-DF2's simulation.", "gases_given_off_less_taken_up_per_nm2": {"TiCpCl3(g)": -1.9, "CpH(g)": 0.4, "HCl(g)": 0.21, "H2(g)": 0.19}, "left_on_each_nm2": {"Ti(cyclo[CCHCHCHCH])Cl3*": 0.99, "TiCpCl2*": 0.48, "TiCl4*": 0.4, "TiCpCl*": 0.071}, "one_of_its_routes": "TiCpCl3(g) → 1/2 Ti(cyclo[CCHCHCHCH])Cl3* + 1/2 TiCpCl2* + 1/2 HCl(g)", "steps": [{"step": "TiCpCl3(g) → TiCpCl3*", "values": "as above"}, {"step": "TiCpCl3* → TiCpCl2* + Cl*", "times": "1/2", "values": "as above"}, {"step": "TiCpCl3* → Ti(cyclo[CCHCHCHCH])Cl3* + H*", "times": "1/2", "values": "as above"}, {"step": "Cl* + H* → HCl(g)", "times": "1/2", "values": "as above"}]}, "by_thermodynamics": {"about": "Each reactant's most favourable overall reaction by itself or with the film, whatever its rate, among the calculated solids and this network's gases, by rev-vdW-DF2's free energy at 300 °C.", "TiCpCl3": {"reaction": "TiCpCl3(g) → 1/4 TiC(s) + 7/2 C(s) + 3/4 TiCl4(g) + 5/4 CH4(g)", "electronic energy, and free energy at 200, 300 and 400 °C with each gas at 1 bar, in eV": {"rev-vdW-DF2": [-1.52, -2.09, -2.19, -2.29], "r²SCAN+rVV10": [-1.51, -2.09, -2.19, -2.29], "optB88-vdW": [-1.55, -2.13, -2.23, -2.32], "RPBE": [-1.19, -1.77, -1.87, -1.96]}, "agreement": "The functionals agree on the sign at 300 °C, where they differ by up to 0.36 eV, or 17% of its mean size."}, "(CH3)3CNH2": {"reaction": "(CH3)3CNH2(g) → 5/4 C(s) + 1/2 N2(g) + 11/4 CH4(g)", "electronic energy, and free energy at 200, 300 and 400 °C with each gas at 1 bar, in eV": {"rev-vdW-DF2": [-0.53, -2.19, -2.48, -2.77], "r²SCAN+rVV10": [-0.49, -2.15, -2.44, -2.73], "optB88-vdW": [-0.62, -2.29, -2.58, -2.87], "RPBE": [-0.92, -2.58, -2.88, -3.17]}, "agreement": "The functionals agree on the sign at 300 °C, where they differ by up to 0.44 eV, or 17% of its mean size."}}, "decomposition_in_the_gas": {"method": "Single points in Gaussian bases in our DFT code, on PBE0-D3(BJ) structures, for the single steps that a search with the learned potential OrbMol-v2 found likeliest. Saddles have transition-state theory's rates, and bonds that break without one a ceiling, from rejoining at every collision. The rates are for 10 Pa of the vapour in 100 Pa of N2, and are forward ones alone, so less is lost where the products rejoin. Surfaces, chains and routes of several steps aren't counted, and can be far faster. Against 5 measured rates of silanes' and aluminium alkyls' eliminations at high pressure, the rates were off by a mean factor of 18.1 in ωB97M-V, 19.8 in PBE0-D3(BJ) and 86.0 in r²SCAN-D4. As free-energy barriers, in ωB97M-V, 8 differences between them of over 0.2 eV (0.68 on average) were 29% off, and 100% had the right sign. So ωB97M-V missed our pass mark (tenfold, with differences under 50% off and 85% right in sign). No transition metal's rate was checked, nor the slowing at low pressure. These rates aren't in the simulation.", "TiCpCl3": {"fastest_at_400_°C": "TiCpCl3 → TiCl3 + Cp", "doubts": ["Some of these results are doubtful; see the notes after them."], "log10 of a ceiling on the calculated channels' forward rate per second at 200, 300 and 400 °C": {"ωB97M-V": [-12.3, -6.8, -3.0], "PBE0-D3(BJ)": [-13.6, -7.9, -3.9], "r²SCAN-D4": [-15.0, -9.1, -4.9], "ωB97M(2)": [-17.0, -10.7, -6.3], "CCSD(T)": [-16.8, -10.5, -6.1]}, "notes_on_the_results": {"doubts": ["ωB97M-V's energy of TiCpCl3 → TiCl3 + Cp is 40 kJ/mol below CCSD(T)'s 346 (both electronic), so the main value is unsure."]}}, "(CH3)3CNH2": {"fastest_at_400_°C": "(CH3)3CNH2 → CH3C(CH3)NH2 + CH3", "log10 of a ceiling on the calculated channels' forward rate per second at 200, 300 and 400 °C": {"ωB97M-V": [-17.9, -11.6, -7.0], "PBE0-D3(BJ)": [-16.1, -9.9, -5.6], "r²SCAN-D4": [-13.8, -7.9, -3.9], "ωB97M(2)": [-18.6, -12.3, -7.6], "CCSD(T)": [-18.3, -11.8, -7.1]}}}}, "simulated_growth": {"about": "Simulated every 25 °C. Growth is the metal's atoms a nm² in the last cycle, and counts from 0.15. It's unlimited, as in chemical vapour deposition, if it's over 30 or if a dose of the precursor by itself still deposits over a quarter as much after 200 to 1,900 s of it, on the shared steps, which lack any traps or routes that this cycle's add. That deposit may then still be changing, by tenfold or more. What one reactant deposits otherwise is named at about that share, and etching is a net loss of the metal. Such rates assume an endless supply of gas. Self-limited growth needn't be saturated, since the cycle may clear the residues that stop a reactant by itself. A window is where growth is self-limited, the metal's share of the deposit is within 9 at.% of the film's, the precursor doesn't go on depositing with its residues, and no foreign solid is named. One is named only if it's favoured at the end of every dose (in unlimited growth, of the precursor's), among the elements and the incomplete set of compounds, nearly all binary, that were calculated. The face also has to hold over one atom a nm² of each of its foreign elements, even if only in whole ligands, so a solid may be favoured within a window too. Of several, the one that gains most for each of its atoms is named, though another may be more stable. All four functionals put every checked deposition from a halide, a carbonyl or RuO4 too far uphill, by about half of its enthalpy's mean size, so a lack of growth, or etching, may be false even where they agree.", "doubt": "On a nitride the model has only some of the states through which a real cycle may run, and the metal has to lose its halogens and organic ligands before it joins the film. That can decide the outcome, so a lack of growth may be false. The precursor's carbon has no sink in the model's main runs, so any that stays shuts the face, and limits the growth by assumption. A lack of deposition by the precursor alone, or a window's upper end, is therefore no sign that it's stable. In the other limit, if its carbon can also become graphite with no barrier, which may be too easy, the precursor alone still stops up to 650 °C in rev-vdW-DF2. Other residues, or fragments that don't reach bare C, can still shut the face, so that is no sign of stability either.", "rev-vdW-DF2": {"outcomes": {"50 to 150 °C": "no growth of TiN", "175 to 450 °C": "no growth of TiN, with solid C favoured", "475 °C": "self-limited growth, with solid C favoured", "500 to 650 °C": "self-limited growth"}, "°C": [100, 150, 200, 250, 300, 350, 400], "Ti in a cycle": [0, 0, 0, 0, 0, 0, 0.03], "N in a cycle": [0, 0, 0, 0, 0, 0, 0.03], "Ti from the precursor alone, with no sink for its carbon": [0, 0, 0, 0, 0, 0, 0], "Ti from the precursor alone, if its residues can form solids, and its carbon graphite, with no barrier": [0, 0, 0, 0, 0, 0, 0], "C left in broken ligands by its first dose": [7.7, 7.6, 7.3, 7.1, 6.4, 5.3, 5.0], "at_400_°C_where_the_cycles_give_no_growth": {"left_on_each_nm2": {"TiCl4*": 1.6, "Ti(cyclo[CCHCHCHCH])Cl3*": 0.26, "TiCpCl2*": 0.22, "TiCpNCl*": 0.088}}}, "r²SCAN+rVV10": {"outcomes": {"50 to 200 °C": "no growth of TiN", "225 to 475 °C": "no growth of TiN, with solid C favoured", "500 °C": "self-limited growth, with solid C favoured", "525 to 650 °C": "self-limited growth"}, "°C": [100, 150, 200, 250, 300, 350, 400], "Ti in a cycle": [0, 0, 0, 0, 0, 0, 0], "N in a cycle": [0, 0, 0, 0, 0, 0, 0], "Ti from the precursor alone, with no sink for its carbon": [0, 0, 0, 0, 0, 0, 0], "Ti from the precursor alone, if its residues can form solids, and its carbon graphite, with no barrier": [0, 0, 0, 0, 0, 0, 0], "C left in broken ligands by its first dose": [8.2, 7.4, 6.0, 7.3, 7.2, 6.5, 6.6], "at_400_°C_where_the_cycles_give_no_growth": {"left_on_each_nm2": {"TiCl4*": 1.2, "TiCpNCl*": 0.84, "Ti(cyclo[CCHCHCHCH])Cl3*": 0.18, "TiCp(NH)Cl*": 0.13}, "most_limiting_step": "The face is still slowly filling with C, of which the doses remove less than they bring."}}, "optB88-vdW": {"outcomes": {"50 to 150 °C": "no growth of TiN", "175 to 425 °C": "no growth of TiN, with solid C favoured", "450 °C": "self-limited growth, with solid C favoured", "475 to 650 °C": "self-limited growth"}, "°C": [100, 150, 200, 250, 300, 350, 400], "Ti in a cycle": [0, 0, 0, 0, 0, 0, 0.046], "N in a cycle": [0, 0, 0, 0, 0, 0, 0.046], "Ti from the precursor alone, with no sink for its carbon": [0, 0, 0, 0, 0, 0, 0], "Ti from the precursor alone, if its residues can form solids, and its carbon graphite, with no barrier": [0, 0, 0, 0, 0, 0, 0], "C left in broken ligands by its first dose": [6.5, 7.4, 7.3, 6.9, 5.6, 4.9, 5.4], "at_400_°C_where_the_cycles_give_no_growth": {"left_on_each_nm2": {"TiCl4*": 1.4, "TiCpNCl*": 0.63, "TiCp(NH)Cl*": 0.21}}}, "RPBE": {"outcomes": {"50 to 350 °C": "no growth of TiN", "375 to 650 °C": "no growth of TiN, with solid C favoured"}, "°C": [100, 150, 200, 250, 300, 350, 400], "Ti in a cycle": [0, 0, 0, 0, 0, 0, 0], "N in a cycle": [0, 0, 0, 0, 0, 0, 0], "Ti from the precursor alone, with no sink for its carbon": [0, 0, 0, 0, 0, 0, 0], "Ti from the precursor alone, if its residues can form solids, and its carbon graphite, with no barrier": [0, 0, 0, 0, 0, 0, 0], "C left in broken ligands by its first dose": [0, 0, 0, 0, 0, 0, 0], "at_400_°C_where_the_cycles_give_no_growth": {"left_on_each_nm2": {"(Cp)*": 0.27}, "most_limiting_step": "The face is still slowly filling with C, of which the doses remove less than they bring."}}, "rev-vdW-DF2, if every adsorbate crowds every other": {"50 to 175 °C": "no growth of TiN", "200 to 450 °C": "no growth of TiN, with solid C favoured", "475 °C": "self-limited growth, off the film's composition, with solid C favoured", "500 °C": "self-limited growth, with solid C favoured", "525 to 600 °C": "self-limited growth", "625 to 650 °C": "self-limited growth, off the film's composition"}, "rev-vdW-DF2, if a metal atom can join or leave the film with one halogen, as at a kink": {"50 to 150 °C": "no growth of TiN", "175 to 450 °C": "no growth of TiN, with solid C favoured", "475 to 650 °C": "self-limited growth"}}, "one_simulated_cycle": {"about": "Cycle 100 of rev-vdW-DF2's simulation at 475 °C, on each nm². Only the largest amounts are given.", "doses": [{"dose": "TiCpCl3", "gases_given_off_less_taken_up": {"TiCpCl3(g)": -0.86, "TiCl4(g)": 0.33, "HCl(g)": 0.25, "CpH(g)": 0.11, "H2(g)": 0.11, "TiCl3(g)": 0.069}, "left_after_its_purge": {"Ti(cyclo[CCHCHCHCH])Cl3*": 0.84, "TiCl4*": 0.67, "TiCpCl2*": 0.17, "TiCpCl*": 0.16, "Ti*": 0.1}, "change_in_solids": {}}, {"dose": "(CH3)3CNH2", "gases_given_off_less_taken_up": {"(CH3)3CNH2(g)": -11, "CH3C(CH3)NH(g)": 11, "CH3(g)": 9.7, "H2(g)": 4.6, "CH4(g)": 0.86, "CpH(g)": 0.51, "TiCpCl3(g)": 0.24}, "left_after_its_purge": {"TiCl4*": 0.95, "Ti(cyclo[CCHCHCHCH])Cl3*": 0.26, "Ti*": 0.097, "TiCpCl2*": 0.088, "TiCpCl*": 0.069}, "change_in_solids": {"TiN(s)": 0.2}}]}, "simulated_window_up_to_400_°C": {"rev-vdW-DF2": "none", "r²SCAN+rVV10": "none", "optB88-vdW": "none", "RPBE": "none", "agreement": "No functional has one.", "rev-vdW-DF2, if every adsorbate crowds every other": "none", "rev-vdW-DF2, if the steps whose tops weren't found have no barrier": "none", "rev-vdW-DF2, if a metal atom can join or leave the film with one halogen, as at a kink": "none"}}